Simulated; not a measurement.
{"formula": "CuPtPS2", "space_group": "Cmc2_1", "property": "effective masses", "method": {"name": "r²SCAN without spin–orbit coupling or phonons, as the bare bands' conductivity masses, averaged over each edge's carriers at 300 K", "program": "The DFT code and BoltzTraP2 26.3.1"}, "notes": ["A carrier's mass is the harmonic mean over directions.", "The distance to the next band is the least at one k-point, among the states within 0.1 eV of the edge.", "Coordinates of k are in the reciprocal axes of the conventional cell.", "The remaining notes are on the crystal's structure and ground state.", "r²SCAN puts Cu's and Ag's filled d levels too high, so such a compound's gap is typically 0.6 to 1.1 eV too narrow, and can close."], "caution": "Some of these results are doubtful; see the notes after them.", "values": {"electron_mass_mₑ": 0.51, "electron_masses_by_direction_mₑ": {"along c": 0.45, "along a": 0.47, "along b": 0.64}, "electron_density_of_states_mass_mₑ": 1.2, "effective_density_of_conduction_states_at_300_K_per_cm3": 3.5e+19, "conduction_bottom_at": "near k = (0.35, 0, 0.38)", "distance_to_the_next_conduction_band_eV": 0.13, "hole_mass_mₑ": 0.5, "hole_masses_by_direction_mₑ": {"along a": 0.29, "along b": 0.7, "along c": 0.88}, "hole_density_of_states_mass_mₑ": 0.54, "effective_density_of_valence_states_at_300_K_per_cm3": 1e+19, "valence_top_at": "zone-boundary point k = (0, 1, 0)", "distance_to_the_next_valence_band_eV": 0.49}, "structure": {"cell": {"a": 3.684, "b": 15.705, "c": 5.734}, "sites": [["Cu", "4a", 0, 0.0501, 0], ["Pt", "4a", 0, 0.3177, 0.017], ["P", "4a", 0, 0.2685, 0.4093], ["S", "4a", 0, 0.0846, 0.621], ["S", "4a", 0, 0.3784, 0.628]], "relaxed_in": "r²SCAN", "starting_structure": "a calculated one, made by putting other elements into a structure from the Materials Project or the Crystallography Open Database and relaxing it with the learned potential PET-OMat"}, "ground_state": {"method": "r²SCAN", "program": "dft", "energy_above_hull_meV_per_atom": 0, "magnetic_order": "none"}, "notes_on_the_results": {"notes": ["The gap of these bands, 0.13 eV, is well under HSE06's with spin–orbit coupling, 0.71, so a light band's mass is probably too light."], "on_the_method": {"known_error": "These bands' gap is far from HSE06's, which our tests don't cover, and a light band's mass can then be off by a factor of two or more."}}, "run_times": {"this_property": ["r²SCAN single point with band energies, 2 runs (10 atoms, 162 k-points): 16 s (bands at 1 k-point) and 25 s (bands at 80 k-points) on 4 vCPUs (AMD EPYC).", "r²SCAN single point with band energies, 5 runs (10 atoms, 162 k-points): from 12 s (bands at 254 k-points) to 24 s (bands at 320 k-points) on 16 vCPUs (AMD EPYC), summing to 76 s.", "BoltzTraP2, band interpolation and Boltzmann transport (10 atoms, 3 bands, 812 irreducible k-points): 53 s on 4 vCPUs (Intel Xeon).", "Together these used 27 vCPU-minutes."]}}